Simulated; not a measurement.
{"formula": "Cs2Mn3Br8", "space_group": "C2/m", "property": "band gap", "method": {"name": "HSE06, without phonons or spin–orbit coupling", "program": "dft"}, "notes": ["Whether the gap is direct is judged in the zone of the magnetic cell, which is twice as large as the crystal's primitive cell and folds its bands.", "Excitations within a partly filled d shell can absorb light far below this gap.", "The remaining notes are on the crystal's structure and ground state.", "r²SCAN+U+rVV10 can choose the wrong magnetic order, or give one to a crystal that really has none."], "values": {"band_gap_eV": 4.34, "gap_type": "indirect", "least_direct_gap_eV": 4.42, "sizes_of_the_largest_moments_within_atomic_spheres_μB": {"Mn": 4.56}}, "structure": {"cell": {"a": 17.177, "b": 7.958, "c": 6.926, "beta": 106.38}, "sites": [["Cs", "4i", 0.2586, 0, 0.8289], ["Mn", "2a", 0, 0, 0], ["Mn", "4h", 0, 0.2599, 0.5], ["Br", "4i", 0.0916, 0, 0.3932], ["Br", "4i", 0.4001, 0, 0.5529], ["Br", "8j", 0.0874, 0.2373, 0.8858]], "relaxed_in": "r²SCAN+U+rVV10 (U = 1.7 eV on Mn)", "starting_structure": "a guess, made by putting other elements into a known structure and scaling its cell"}, "ground_state": {"method": "r²SCAN+U+rVV10", "program": "dft", "energy_above_hull_meV_per_atom": 72, "band_gap_eV": 3.67, "magnetic_order": "antiferromagnetic"}, "notes_on_the_results": {"on_the_method": {"known_error": "We have no test on such salts of divalent manganese, and in our tests on ten ionic halides without moments, to which it gave 4 to 6 eV, HSE06 was 1.1 to 2.6 eV narrower than the measured band gap."}}, "run_times": {"this_property": ["HSE06 single point with band energies (26 atoms, 8 k-points, bands at 5 k-points, spin-polarised): 60 s on 32 vCPUs (Intel Xeon)."]}}